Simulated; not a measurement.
{"formula": "Au2PdGa", "space_group": "P4/mmm", "property": "relaxed structure and formation energy", "method": {"name": "r²SCAN", "program": "dft", "known_error": "On alloys and other crystals with few anions or none in our tests, it missed measured formation enthalpies by 0.05 eV per atom and volumes by 1.5% on average. Its competing phases and elements may have used any of our builds. Put on one zero, their energies agreed within 0.13 meV per atom in nine of ten, but about one magnetic run in fifty ended in another state."}, "notes": ["A learned potential took the relaxation's first steps, and DFT finished it. No distortion of lower symmetry was looked for, except any that an order of spins or orbitals brings, so the crystal may be unstable against one.", "The values with spin–orbit coupling rest on a further run, with no atom moved. All the others leave it out.", "The hull is built from a list of measured and predicted phases of these elements, in the same method. Most of those were relaxed by a learned potential and then loosely by DFT, which in a few left the potential's cell as it was.", "In our tests the cohesive energies of 22 transition metals missed by 0.4 eV per atom on average, and a compound carries its elements' errors in proportion.", "The states at the Fermi level are averaged over about 0.1 eV.", "The formation energy is relative to fcc Au, fcc Pd (ferromagnetic in r²SCAN, unlike the real metal; the moments lower that metal by about 10 meV per Pd atom) and α-Ga."], "structure": {"cell": {"a": 4.023, "c": 3.993}, "sites": [["Au", "2e", 0, 0.5, 0.5], ["Pd", "1a", 0, 0, 0], ["Ga", "1c", 0.5, 0.5, 0]], "relaxed_in": "r²SCAN", "before_relaxation": {"source": "a calculated one from the Alexandria database", "space_group": "P4/mmm", "cell": {"a": 4.087, "c": 3.998}, "sites": [["Au", "2e", 0, 0.5, 0.5], ["Pd", "1a", 0, 0, 0], ["Ga", "1c", 0.5, 0.5, 0]]}}, "values": {"formation_energy_eV_per_atom": -0.233, "energy_above_hull_meV_per_atom": 98, "cohesive_energy_eV_per_atom": 3.68, "band_gap_eV": 0.0, "states_at_fermi_level_per_eV_per_atom": 0.52, "unenhanced_sommerfeld_coefficient_mJ_per_K2_per_mol_of_atoms": 1.21, "density_g_per_cm3": 14.64, "volume_Å3_per_atom": 16.16, "magnetic_order": "none", "formation_energy_with_spin_orbit_eV_per_atom": -0.242, "band_gap_with_spin_orbit_eV": 0.0, "states_at_fermi_level_with_spin_orbit_per_eV_per_atom": 0.52, "dimensions_of_bonding": 3, "is_polar": false, "nearest_neighbours_Å": {"Au–Ga": 2.83, "Au–Pd": 2.83}, "neighbours": {"Au": "4 Pd at 2.83 Å, 4 Ga at 2.83 Å and 4 Au at 2.85 Å [cuboctahedron]", "Pd": "8 Au at 2.83 Å and 4 Ga at 2.85 Å [cuboctahedron]", "Ga": "8 Au at 2.83 Å and 4 Pd at 2.85 Å [cuboctahedron]"}, "shortest_distances_of_other_pairs_Å": {"Pd–Pd": 3.99, "Ga–Ga": 3.99}, "lowest_mixture_of_other_formulas": [{"formula": "PdAuGa", "space_group": "P-62m", "share_of_atoms": 0.75, "formation_energy_eV_per_atom": -0.442, "structure_is_from": "Alexandria"}, {"formula": "Au", "share_of_atoms": 0.25}], "energy_above_that_mixture_meV_per_atom": 98}, "notes_on_the_results": {"notes": ["Another structure of this formula, one from Alexandria in space group Fmmm, lies 50 meV per atom below the crystal. That structure has a formation energy of −0.283 eV per atom and 16.2 Å³ per atom, and is listed with 8 atoms in its primitive cell. On its own mesh of k-points, that structure's gap is zero in r²SCAN.", "No lower state came from starting with parallel or opposed spins."]}, "run_times": {"relaxation_and_ground_state": ["The learned potential PET-MAD, first guess at the structure, which DFT may not use (4 atoms): 10 s on 4 vCPUs (Intel Xeon).", "r²SCAN single point, 11 runs: from 6 s (4 atoms, 128 k-points, spin-polarised) to 25 s (8 atoms, 250 k-points, spin-polarised, light settings) on 4 vCPUs (Intel Xeon), summing to 2.0 min.", "r²SCAN relaxation (4 atoms, 588 k-points, 7 steps): 13 s on 4 vCPUs (Intel Xeon).", "r²SCAN relaxation (4 atoms, 3,168 k-points, 7 steps): 21 s on 16 vCPUs (Intel Xeon).", "r²SCAN single point with band energies (4 atoms, 686 k-points, bands at 307 k-points): 10 s on 4 vCPUs (Intel Xeon).", "r²SCAN single point with density of states (4 atoms, 2,000 k-points): 15 s on 4 vCPUs (Intel Xeon).", "r²SCAN+SOC single point with density of states (4 atoms, 2,000 k-points): 11 s on 16 vCPUs (Intel Xeon).", "Together these used 20 vCPU-minutes."]}}